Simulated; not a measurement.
{"formula": "BaZnO2", "space_group": "Cmcm", "property": "Seebeck coefficient against doping and temperature", "of": {"carriers": "electrons"}, "method": {"name": "Boltzmann equation at a constant relaxation time, on HSE06's bands with spin–orbit coupling, as our own script fitted them to its levels and r²SCAN's", "program": "The DFT code and BoltzTraP2 26.3.1", "known_error": "In our only tests with gaps over 1 eV in r²SCAN, on three oxides and TiCoSb, whose gaps reach 2.2 eV, it fell short of all 14 measured coefficients, typically by a third."}, "notes": ["BoltzTraP2 interpolated the bands from 166 k-points that symmetry leaves distinct, and misses further points near the edges by about 1 meV.", "Each mass is that of one parabolic band with as many electrons and the same conductivity or Seebeck coefficient.", "The values without an axis are for grains of all orientations side by side.", "While one sign of carrier conducts, the coefficient depends on how the relaxation time changes with energy, and not on its length. The second set of values has scattering in proportion to the density of states, which in doped crystals missed measurements by more, nearly always falling short, and sometimes had the wrong sign.", "Doping only moves the Fermi level in the static crystal's bands, which is crude at 10²¹ per cm³. Phonon drag and polarons are left out, and whether the crystal can be so doped or so heated isn't calculated.", "The remaining notes are on the crystal's structure and ground state.", "The gap in r²SCAN is typically 20 to 30% too narrow, by our tests."], "caution": "Some of these results are doubtful; see the notes after them.", "structure": {"cell": {"a": 3.478, "b": 11.986, "c": 5.945}, "sites": [["Ba", "4c", 0, 0.3728, 0.25], ["Zn", "4c", 0, 0.1073, 0.25], ["O", "4a", 0, 0, 0], ["O", "4c", 0, 0.691, 0.25]], "relaxed_in": "r²SCAN", "starting_structure": "a calculated one from the Alexandria database"}, "values": {"net_doping_per_cm3": [1e+18, 1e+19, 1e+20, 1e+21], "seebeck_coefficient_microvolt_per_K": {"300 K": [-358, -173, -50, null], "600 K": [-449, -256, -97, null], "900 K": [-506, -311, -139, null]}, "seebeck_coefficient_with_scattering_by_density_of_states_microvolt_per_K": {"300 K": [-309, -132, -29, null], "600 K": [-398, -207, -58, null], "900 K": [-449, -255, -85, null]}, "seebeck_coefficient_by_axis_microvolt_per_K": {"a": {"300 K": [-359, -173, -50, null], "600 K": [-450, -256, -97, null], "900 K": [-508, -313, -143, null]}, "b": {"300 K": [-358, -173, -50, null], "600 K": [-449, -255, -96, null], "900 K": [-504, -309, -136, null]}, "c": {"300 K": [-359, -173, -50, null], "600 K": [-450, -256, -96, null], "900 K": [-506, -310, -136, null]}}, "conductivity_over_relaxation_time_1e18_per_ohm_m_s": {"300 K": [0.079, 0.78, 7.1, null], "600 K": [0.076, 0.75, 7.0, null], "900 K": [0.072, 0.72, 6.8, null]}, "conductivity_over_relaxation_time_by_axis_1e18_per_ohm_m_s": {"a": {"300 K": [0.09, 0.89, 8.1, null], "600 K": [0.086, 0.85, 8.0, null], "900 K": [0.083, 0.82, 7.8, null]}, "b": {"300 K": [0.072, 0.71, 6.4, null], "600 K": [0.068, 0.68, 6.3, null], "900 K": [0.065, 0.65, 6.0, null]}, "c": {"300 K": [0.075, 0.75, 6.9, null], "600 K": [0.073, 0.72, 6.7, null], "900 K": [0.069, 0.69, 6.5, null]}}, "fermi_level_above_the_conduction_band_bottom_eV": {"300 K": [-0.04, 0.03, 0.21, null], "600 K": [-0.14, -0.01, 0.2, null], "900 K": [-0.26, -0.07, 0.18, null]}, "conductivity_mass_in_electron_masses": {"300 K": [0.36, 0.36, 0.4, null], "600 K": [0.37, 0.38, 0.4, null], "900 K": [0.39, 0.39, 0.42, null]}, "seebeck_mass_in_electron_masses": {"300 K": [0.35, 0.35, 0.36, null], "600 K": [0.36, 0.36, 0.37, null], "900 K": [0.37, 0.37, 0.39, null]}, "highest_power_factor_over_relaxation_time_1e10_W_per_m_K2_s": {"300 K": 2.4, "600 K": 8.2, "900 K": 17}, "doping_at_that_power_factor_per_cm3": {"300 K": 2e+19, "600 K": 5e+20, "900 K": 5e+20}, "seebeck_coefficient_at_that_power_factor_microvolt_per_K": {"300 K": -131, "600 K": -55, "900 K": -78}, "with_a_coefficient_of_at_least_100_microvolt_per_K": {"highest_power_factor_over_relaxation_time_1e10_W_per_m_K2_s": {"600 K": 6.8, "900 K": 14}, "doping_at_that_power_factor_per_cm3": {"600 K": 5e+19, "900 K": 2e+20}, "seebeck_coefficient_at_that_power_factor_microvolt_per_K": {"600 K": -132, "900 K": -101}}, "gap_of_these_bands_eV": 3.87}, "ground_state": {"method": "r²SCAN", "program": "dft", "energy_above_hull_meV_per_atom": 6, "magnetic_order": "none"}, "notes_on_the_results": {"notes": ["The bands are r²SCAN's, corrected by a fit to HSE06's own levels at 60 k-points. Near the edges the fit misses a point that is left out of it by about 2 meV, on average.", "The bands have a gap of 3.87 eV, against a gap of 2.82 eV in r²SCAN with spin–orbit coupling.", "Within 0.3 eV of their bottom, the conduction bands have minima at Γ (one valley).", "A null Seebeck coefficient at one doping is where the Fermi level would lie over 0.5 eV beyond the gap, which wasn't calculated.", "The highest power factor is sought among the dopings of 10¹⁷ to 10²¹ per cm³ that give the coefficient the carriers' own sign, and leave the Fermi level within 0.5 eV of the gap. At 600 and 900 K it is still rising at one of those limits. At 600 and 900 K its coefficient is under 100 μV/K in size, so the carriers' own conduction of heat would leave a poor thermoelectric.", "The remaining notes are on the crystal's structure and ground state.", "The crystal lies 6 meV per atom above another structure of this formula, a measured one (COD 1540010) in space group P3_121."]}, "run_times": {"this_property": ["r²SCAN+SOC single point with band energies, 3 runs (8 atoms, 80 k-points): from 9 s (bands at 83 k-points) to 15 s (bands at 96 k-points) on 16 vCPUs (AMD EPYC), summing to 33 s.", "r²SCAN+SOC single point with band energies (8 atoms, 80 k-points, bands at 17 k-points): 17 s on 4 vCPUs (AMD EPYC).", "Gaussian-process model of a hybrid's correction to the bands, 3 runs: 1 s each on 4 vCPUs (AMD EPYC), summing to 3 s.", "HSE06+SOC single point with band energies, 2 runs (8 atoms, 48 k-points, light settings): 41 s (bands at 24 k-points) and 41 s (bands at 19 k-points) on 16 vCPUs (AMD EPYC).", "BoltzTraP2, band interpolation and Boltzmann transport (8 atoms, 8 bands, 166 irreducible k-points): 4 s on 4 vCPUs (AMD EPYC).", "BoltzTraP2, band interpolation and search for valleys (8 atoms, 8 bands, 166 irreducible k-points): 2 s on 4 vCPUs (AMD EPYC).", "Together these used 32 vCPU-minutes."]}}